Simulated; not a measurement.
{"formula": "Gd3Cu2CmO8", "space_group": "P4mm", "property": "band gap", "method": {"name": "HSE06, without phonons or spin–orbit coupling", "program": "dft", "known_error": "We have no test on such magnets, and in our tests on four magnetic dioxides of actinides HSE06 missed the measured gap by 0.3 eV on average."}, "notes": ["Whether the gap is direct is judged in the zone of the magnetic cell, which is twice as large as the crystal's primitive cell and folds its bands.", "HSE06 with spin–orbit coupling isn't set up here for magnets.", "The remaining notes are on the crystal's structure and ground state.", "Nearly all the compounds of Cm from which the hull is built are copies of like elements' compounds, so a missing competing phase is likelier than usual.", "r²SCAN binds monovalent Cu in oxides too weakly against divalent Cu and the metal, by about 0.1 eV for each Cu atom in our test against measurement. So it makes Cu₂O unstable against CuO and Cu, though the real one is stable.", "Without a U, r²SCAN can turn an insulating oxide or halide with moments into a metal.", "r²SCAN can give a metal moments that are too large, or that the real one lacks, and can choose the wrong order."], "values": {"band_gap_eV": 1.89, "gap_type": "indirect", "least_direct_gap_eV": 2.37, "band_gap_with_spin_orbit_eV": null}, "structure": {"cell": {"a": 3.89, "c": 11.928}, "sites": [["Gd", "1a", 0, 0, 0], ["Gd", "1a", 0, 0, 0.2973], ["Gd", "1b", 0.5, 0.5, 0.4955], ["Cu", "1a", 0, 0, 0.6442], ["Cu", "1b", 0.5, 0.5, 0.1478], ["Cm", "1b", 0.5, 0.5, 0.7963], ["O", "2c", 0.5, 0, 0.1474], ["O", "2c", 0.5, 0, 0.3961], ["O", "2c", 0.5, 0, 0.6438], ["O", "2c", 0.5, 0, 0.8997]], "relaxed_in": "r²SCAN", "starting_structure": "a guess, made by putting other elements into another crystal's structure, with its cell estimated from like compounds, by learned potentials and a fit to DFT's volumes"}, "ground_state": {"method": "r²SCAN", "program": "dft", "energy_above_hull_meV_per_atom": 3, "band_gap_eV": 0.0, "band_gap_with_spin_orbit_eV": 0.0, "magnetic_order": "antiferromagnetic"}, "notes_on_the_results": {"notes": ["The structure was relaxed as a metal's, since r²SCAN leaves it no gap.", "The remaining notes are on the crystal's structure and ground state.", "The ground state's Fermi level lies about 2.1 eV below a gap of about 0.5 eV, with 4 holes between them for every 28 atoms.", "Spin–orbit coupling takes the ground state's density of states at the Fermi level from 0.12 to 0.26 per eV per atom."]}, "run_times": {"this_property": ["HSE06 single point with band energies (28 atoms, 64 k-points, bands at 3 k-points, spin-polarised): 17 min on 32 vCPUs (Intel Xeon)."]}}